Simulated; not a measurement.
{"formula": "Sr3CrSn2O9", "space_group": "C2/m", "property": "Bader charges", "method": {"name": "r²SCAN+U (U = 1 eV on Cr), with Bader's analysis of the density", "program": "our DFT code", "known_error": "In our tests on over 100 crystals, our DFT code's and VASP's mean charges of an element differed by 0.01 e in the median, and by about 0.3 e at most, in perchlorates, where our DFT code's match a calculation with all the electrons."}, "notes": ["Sites are numbered by element in the order of the structure's list, and are given only where an element's atoms differ by 0.05 e or more.", "A Bader charge is not an oxidation state: in a salt it's usually smaller, and in an alloy it also counts how the atoms share the space.", "Our own script averages the atoms' charges, and gives any maximum of the density on a bond between two like atoms of a non-metal or metalloid to those atoms.", "The values leave out spin–orbit coupling.", "The remaining notes are on the crystal's structure and ground state.", "r²SCAN+U can choose the wrong magnetic order, or give one to a crystal that really has none.", "With a U, an order of the d orbitals can distort a crystal far more than it really does."], "structure": {"cell": {"a": 9.8, "b": 5.604, "c": 6.901, "beta": 90.45}, "sites": [["Sr", "2a", 0, 0, 0], ["Sr", "4i", 0.3328, 0, 0.6644], ["Cr", "2c", 0, 0, 0.5], ["Sn", "4i", 0.3351, 0, 0.1737], ["O", "2b", 0, 0.5, 0], ["O", "4e", 0.25, 0.25, 0], ["O", "4i", 0.174, 0, 0.3551], ["O", "8j", 0.0699, 0.2394, 0.6663]], "relaxed_in": "r²SCAN+U (U = 1 eV on Cr)", "starting_structure": "a calculated one from the Alexandria database"}, "values": {"mean_charges_e": {"Sr": 1.64, "Cr": 2.13, "Sn": 2.61, "O": -1.36}, "charges_of_unlike_sites_e": {"O1": -1.42, "O2": -1.42, "O3": -1.37, "O4": -1.32}, "mean_basin_volumes_Å3": {"Sr": 16.1, "Cr": 6.7, "Sn": 9.1, "O": 12.9}}, "ground_state": {"method": "r²SCAN+U", "program": "our DFT code", "energy_above_hull_meV_per_atom": 53, "magnetic_order": "antiferromagnetic"}, "notes_on_the_results": {"notes": ["The remaining notes are on the crystal's structure and ground state.", "The crystal's relaxation began in space group P-3m1 with 15 atoms in the primitive cell, and didn't keep that symmetry.", "In our tests on oxides of tetravalent or pentavalent Cr, so narrow a gap in r²SCAN with a U was typically a quarter of HSE06's. So it may be several times too narrow, though the only one that we could set against measurement was too wide."]}, "run_times": {"this_property": ["Our DFT code, r²SCAN+U single point with Bader charges (30 atoms, 120 k-points, spin-polarised): 56 s on 16 vCPUs (AMD EPYC)."]}}